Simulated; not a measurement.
{"material": "amorphous SiO₂/largely crystalline HfO₂ with an oxide layer of 75% Dy and 25% Ce", "family": "dipole layers between amorphous silica and largely crystalline hafnia", "design": {"dopant": "Ce", "codopant": "Dy", "share": 75}, "added_cations_1e14_per_cm2": {"Ce": 1.81, "Dy": 5.44}, "method": "Learned potentials made this structure. NEP89 quenched the two films, and PET-MAD relaxed them, and then, with every mass set to 25 u, melted the middle of the stack at 5000 K, held it at 3200 K for 4.5 ps, cooled it to 1400 K in 9 ps and then to 100 K, and relaxed it. r²SCAN in our DFT code at 500 eV (PAW, Γ point, dipole correction) then relaxed it for up to 12 steps, towards 0.12 eV/Å. Atoms tagged 0 stayed where the potentials put them, and those tagged 2 moved as one body. The undoped stacks' and crystalline oxides' values were calculated beforehand in our DFT code, with the same PAW files. A threshold shift is the vacuum step of a blank, which is the same stack with a layer of HfO₂, less this stack's. The learned potential is poor for open 4f shells, so it melted Y in place of Dy, and only the DFT relaxation tells the two apart. There Dy is trivalent, with its 4f electrons held in the core, so their levels are left out of the gap.", "check_against_measurements": "This method missed its check: for six elements, differences between mean shifts were 0.32 V off, where 0.25 was allowed and predicting no change gives 0.44. That supports a large change's direction, and not its size. The other quantities are unchecked. No measured shift was compared for Ce. Measured with Dy alone, in other stacks: about −0.25 V from a 1 nm cap, of which an unknown share reached the interface (Van Elshocht et al., Journal of Vacuum Science and Technology B 27, 209, 2009).", "limits": "There is no silicon channel, gate metal or fixed charge, and the layer was put at the interface by hand. The potentials have no explicit long-range electrostatics. PET-MAD's energies favour large dipoles more than r²SCAN's do, so it probably exaggerates differences between layers. The slab's free faces can set its gap. The melt's height is fixed by an assumed volume for each oxide, which the added thickness mostly repeats.", "note": "This is one small glass. Its step scatters from glass to glass by 0.6 to 1.2 V, depending on the layer, so only the mean of many is a prediction. A state's shares are as our DFT code divides it among the atoms, and another division would give other shares.", "caution": "Some of these results are doubtful; see the notes after them.", "zero_of_the_shifts": "The blank only adds HfO₂ to HfO₂, which should shift nothing, yet its vacuum step lies 0.26 ± 0.05 V from that of the stack with no layer, for an unknown cause. So the zero of these shifts is unsure by about that much, and those from the blank were mostly more negative than the measured ones.", "threshold_shift_of_all_cells_V": {"mean": -0.515, "standard_error": 0.065, "cells": 123, "mean_from_the_stack_with_no_layer": -0.246}, "r2SCAN": {"vacuum_step_hafnia_less_silica_eV": -2.473, "slab_gap_eV": 1.948, "highest_filled_state_shares": {"O": 0.95, "Si": 0.03, "Hf": 0.0, "Dy": 0.01, "Ce": 0.0}, "lowest_empty_state_shares": {"O": 0.03, "Si": 0.0, "Hf": 0.0, "Dy": 0.0, "Ce": 0.97}, "threshold_shift_V": 1.557, "largest_force_left_eV_per_angstrom": 0.226, "dopants": {"Ce": {"effective_coordination_number": 4.62, "oxygen_bond_angstrom": 2.201, "share_of_its_oxygens_on_Si": 0.64, "share_of_its_oxygens_on_Hf": 0.27}, "Dy": {"effective_coordination_number": 5.9, "oxygen_bond_angstrom": 2.291, "share_of_its_oxygens_on_Si": 0.48, "share_of_its_oxygens_on_Hf": 0.63}}, "Si_O_Si_bridges": 40, "oxygens_on_one_Si": 16, "O_O_bonds": 0}, "structure_from_the_learned_potentials": {"cell_angstrom": [10.5, 10.5, 30.0], "elements": "O O O O O O O O O O Si O O Si O Si O Si Si Si O O Si O Si Si O O O O O O O O O Si Si Si Si O O O O Si Si Si Si O O O O O O Si O Si Si Si O Si Si O O O Si O O O O O O O O O Hf O O Hf O O O O Hf Hf O Hf Hf O O O O O O O Hf Hf Hf O O O Hf O O O O Hf O O O O O Hf Hf O O O O Hf O O O Hf Hf O O Hf Hf O O O Hf O Hf O O Hf Hf O Hf O Hf O O O Dy Dy O O O O Dy Dy O O O Dy O Ce O O O Ce O Dy O", "tags": "111111010110011001101100110001111110100000001100101011010100010101000000212212122222111121121111122112211112221212222211212122112222211111212211111111111111111111111", "positions_angstrom": [[2.258, 4.776, 10.99], [5.718, 8.204, 10.907], [9.113, 9.382, 10.947], [0.799, 0.262, 10.787], [10.186, 4.288, 10.793], [0.262, 5.878, 13.979], [4.453, 9.65, 7.061], [1.428, 8.177, 14.568], [8.537, 1.467, 6.612], [8.845, 6.667, 11.199], [3.391, 5.376, 11.98], [7.376, 3.233, 5.299], [0.946, 4.693, 7.301], [5.676, 5.724, 15.91], [6.32, 9.69, 13.178], [6.876, 3.673, 9.223], [5.668, 2.308, 6.824], [6.111, 0.024, 14.58], [0.615, 1.159, 12.125], [7.638, 4.477, 6.34], [7.59, 4.621, 10.303], [6.983, 2.11, 9.672], [7.037, 1.801, 6.085], [3.736, 7.984, 9.12], [10.466, 5.373, 15.502], [10.12, 10.151, 9.879], [4.227, 7.091, 6.713], [0.634, 2.072, 6.893], [2.06, 8.692, 7.195], [0.504, 7.764, 12.104], [4.07, 5.49, 16.137], [4.42, 6.033, 10.93], [4.708, 0.835, 14.708], [1.362, 2.543, 11.825], [2.761, 3.184, 17.046], [10.15, 5.696, 7.325], [9.408, 8.035, 11.859], [1.544, 3.213, 7.631], [5.978, 0.838, 9.472], [6.539, 0.26, 5.708], [0.088, 8.867, 9.027], [5.784, 6.479, 8.69], [7.687, 3.846, 7.838], [4.573, 2.698, 7.95], [5.316, 9.474, 11.876], [4.926, 7.175, 9.927], [0.469, 8.68, 7.445], [9.09, 5.178, 6.2], [3.852, 9.451, 12.498], [5.279, 3.87, 8.865], [5.691, 0.225, 10.909], [10.352, 9.984, 6.669], [6.162, 6.472, 14.602], [1.229, 7.075, 13.392], [9.738, 0.863, 8.8], [1.178, 3.645, 10.666], [5.798, 6.813, 7.083], [9.052, 5.34, 10.304], [4.536, 1.378, 8.906], [9.944, 0.983, 7.199], [3.575, 8.362, 7.531], [8.804, 8.348, 13.345], [6.461, 5.6, 6.254], [4.128, 4.3, 12.953], [6.073, 9.755, 6.924], [1.107, 0.383, 13.468], [9.519, 5.755, 8.818], [6.605, 8.215, 6.772], [3.15, 3.108, 7.29], [6.627, 10.364, 8.34], [1.504, 2.949, 9.218], [10.481, 7.232, 6.928], [4.592, 1.303, 22.883], [3.319, 8.648, 16.47], [1.09, 8.024, 24.273], [1.087, 9.278, 22.69], [9.668, 10.306, 21.014], [6.339, 5.44, 23.172], [4.786, 7.647, 19.016], [1.092, 6.553, 22.885], [6.338, 4.065, 24.643], [8.086, 9.28, 22.69], [9.839, 5.442, 23.173], [4.592, 2.773, 24.274], [8.155, 7.447, 19.336], [1.113, 6.148, 20.338], [6.309, 1.038, 19.253], [2.99, 6.181, 21.144], [8.089, 6.556, 22.882], [7.388, 0.979, 14.751], [9.316, 2.461, 20.321], [1.093, 4.027, 22.693], [6.277, 7.786, 20.997], [6.473, 0.021, 21.03], [6.554, 6.42, 19.244], [0.951, 9.556, 20.453], [2.849, 5.087, 17.757], [2.841, 1.625, 24.7], [2.839, 4.066, 24.651], [1.798, 1.096, 20.346], [8.18, 4.012, 20.556], [9.835, 1.626, 24.7], [2.842, 6.877, 24.701], [7.768, 4.752, 18.726], [7.628, 9.967, 18.838], [4.828, 3.695, 20.479], [6.554, 2.723, 20.487], [6.339, 9.317, 24.648], [8.09, 1.308, 22.874], [4.59, 6.555, 22.881], [0.866, 9.717, 18.452], [9.837, 0.19, 23.173], [0.704, 2.663, 19.993], [6.338, 6.874, 24.7], [9.84, 6.876, 24.699], [4.596, 9.279, 22.688], [4.587, 4.028, 22.692], [2.839, 0.191, 23.173], [4.553, 4.908, 18.945], [9.9, 5.135, 20.995], [1.089, 1.303, 22.89], [4.27, 7.871, 20.967], [4.591, 8.024, 24.272], [2.977, 9.295, 20.602], [2.84, 9.317, 24.642], [8.09, 2.774, 24.269], [5.047, 8.67, 17.261], [4.347, 2.054, 19.503], [8.09, 4.032, 22.687], [6.344, 1.623, 24.697], [8.089, 8.025, 24.274], [9.838, 4.068, 24.644], [6.342, 0.188, 23.172], [1.737, 4.297, 19.466], [9.541, 1.343, 12.497], [1.129, 2.272, 16.065], [7.925, 9.017, 20.583], [6.337, 5.192, 20.997], [1.09, 2.776, 24.277], [1.909, 6.776, 18.612], [2.84, 5.438, 23.177], [9.835, 9.318, 24.645], [0.098, 7.796, 20.502], [0.522, 2.043, 18.131], [1.153, 8.125, 16.837], [8.143, 3.643, 16.809], [9.823, 1.307, 15.848], [6.247, 9.31, 15.725], [2.658, 6.475, 12.935], [10.208, 3.791, 15.713], [9.36, 0.265, 17.724], [7.886, 7.628, 15.224], [2.082, 0.528, 16.26], [9.038, 5.956, 16.027], [2.256, 2.783, 14.47], [2.852, 0.768, 18.341], [4.916, 10.433, 18.143], [4.142, 3.234, 14.788], [6.257, 6.761, 17.115], [6.229, 4.177, 15.953], [7.629, 1.88, 17.933], [9.302, 0.074, 14.18], [1.23, 5.813, 16.427], [2.865, 9.925, 14.361], [9.48, 9.113, 16.165]]}, "structure_after_r2SCAN": {"cell_angstrom": [10.5, 10.5, 30.0], "elements": "O O O O O O O O O O Si O O Si O Si O Si Si Si O O Si O Si Si O O O O O O O O O Si Si Si Si O O O O Si Si Si Si O O O O O O Si O Si Si Si O Si Si O O O Si O O O O O O O O O Hf O O Hf O O O O Hf Hf O Hf Hf O O O O O O O Hf Hf Hf O O O Hf O O O O Hf O O O O O Hf Hf O O O O Hf O O O Hf Hf O O Hf Hf O O O Hf O Hf O O Hf Hf O Hf O Hf O O O Dy Dy O O O O Dy Dy O O O Dy O Ce O O O Ce O Dy O", "tags": "111111010110011001101100110001111110100000001100101011010100010101000000212212122222111121121111122112211112221212222211212122112222211111212211111111111111111111111", "positions_angstrom": [[2.283, 4.774, 10.932], [5.795, 8.209, 10.869], [9.097, 9.392, 10.926], [0.785, 0.26, 10.776], [10.194, 4.319, 10.801], [0.4, 5.662, 13.662], [4.453, 9.65, 7.061], [1.355, 8.069, 14.366], [8.537, 1.467, 6.612], [8.779, 6.67, 11.159], [3.441, 5.371, 11.886], [7.376, 3.233, 5.299], [0.946, 4.693, 7.301], [5.943, 5.507, 15.506], [6.48, 9.765, 13.121], [6.876, 3.673, 9.223], [5.668, 2.308, 6.824], [6.149, -0.054, 14.582], [0.578, 1.173, 12.091], [7.638, 4.477, 6.34], [7.593, 4.598, 10.315], [6.984, 2.108, 9.667], [7.037, 1.801, 6.085], [3.736, 7.984, 9.12], [10.751, 5.253, 15.24], [10.111, 10.153, 9.859], [4.227, 7.091, 6.713], [0.634, 2.072, 6.893], [2.06, 8.692, 7.195], [0.515, 7.696, 11.905], [4.349, 5.532, 15.878], [4.494, 6.02, 10.878], [4.711, 0.678, 14.704], [1.32, 2.552, 11.801], [2.977, 3.153, 16.613], [10.15, 5.696, 7.325], [9.417, 8.013, 11.77], [1.544, 3.213, 7.631], [5.978, 0.838, 9.472], [6.539, 0.26, 5.708], [0.088, 8.867, 9.027], [5.784, 6.479, 8.69], [7.687, 3.846, 7.838], [4.573, 2.698, 7.95], [5.433, 9.465, 11.854], [4.956, 7.199, 9.906], [0.469, 8.68, 7.445], [9.09, 5.178, 6.2], [3.984, 9.399, 12.497], [5.279, 3.87, 8.865], [5.713, 0.245, 10.916], [10.352, 9.984, 6.669], [6.544, 6.283, 14.267], [1.254, 6.981, 13.166], [9.738, 0.863, 8.8], [1.173, 3.663, 10.645], [5.798, 6.813, 7.083], [9.04, 5.334, 10.291], [4.536, 1.378, 8.906], [9.944, 0.983, 7.199], [3.575, 8.362, 7.531], [8.898, 8.309, 13.288], [6.461, 5.6, 6.254], [4.157, 4.279, 12.851], [6.073, 9.755, 6.924], [1.046, 0.316, 13.4], [9.519, 5.755, 8.818], [6.605, 8.215, 6.772], [3.15, 3.108, 7.29], [6.627, 10.364, 8.34], [1.504, 2.949, 9.218], [10.481, 7.232, 6.928], [4.748, 0.686, 22.489], [3.233, 8.498, 16.286], [1.245, 7.407, 23.879], [1.243, 8.661, 22.295], [9.82, 9.82, 20.665], [6.494, 4.822, 22.778], [4.744, 6.983, 18.558], [1.248, 5.935, 22.491], [6.494, 3.448, 24.248], [8.241, 8.663, 22.296], [9.995, 4.824, 22.778], [4.747, 2.155, 23.88], [8.34, 6.847, 18.935], [1.202, 5.691, 20.008], [6.393, 0.428, 18.98], [3.096, 5.773, 20.781], [8.244, 5.938, 22.488], [7.349, 1.006, 14.879], [9.542, 1.881, 19.705], [1.248, 3.41, 22.299], [6.396, 7.226, 20.476], [6.602, -0.619, 20.695], [6.699, 5.84, 18.828], [1.078, 9.058, 20.125], [3.127, 4.936, 17.467], [2.997, 1.008, 24.306], [2.994, 3.449, 24.257], [1.923, 0.642, 20.069], [8.307, 3.36, 20.072], [9.99, 1.009, 24.306], [2.997, 6.259, 24.306], [7.874, 4.155, 18.295], [7.886, 9.492, 18.553], [4.978, 3.162, 20.058], [6.672, 2.117, 20.194], [6.494, 8.699, 24.254], [8.245, 0.691, 22.48], [4.745, 5.938, 22.487], [0.966, 9.348, 18.16], [9.992, -0.427, 22.779], [0.967, 2.329, 19.814], [6.494, 6.256, 24.305], [9.995, 6.259, 24.304], [4.751, 8.662, 22.294], [4.742, 3.41, 22.297], [2.994, -0.427, 22.778], [4.877, 4.394, 18.538], [10.105, 4.448, 20.562], [1.244, 0.686, 22.495], [4.396, 7.359, 20.539], [4.746, 7.407, 23.878], [3.105, 8.82, 20.261], [2.995, 8.7, 24.247], [8.245, 2.157, 23.875], [5.008, 8.169, 16.908], [4.476, 1.55, 19.076], [8.245, 3.415, 22.293], [6.5, 1.006, 24.303], [8.244, 7.407, 23.88], [9.993, 3.45, 24.25], [6.497, -0.43, 22.778], [2.111, 3.905, 19.226], [9.509, 1.363, 12.497], [1.227, 2.201, 15.889], [8.147, 8.398, 20.179], [6.535, 4.613, 20.618], [1.245, 2.159, 23.883], [1.871, 6.411, 18.298], [2.996, 4.821, 22.783], [9.99, 8.7, 24.251], [0.125, 7.32, 20.227], [0.959, 1.8, 17.923], [1.01, 7.759, 16.555], [8.083, 2.828, 16.226], [9.829, 1.332, 15.832], [6.286, 9.108, 15.578], [2.755, 6.53, 12.795], [10.209, 3.762, 15.546], [9.572, 0.155, 17.706], [8.081, 7.541, 15.186], [2.111, 0.442, 16.017], [9.768, 6.371, 15.905], [2.303, 2.57, 14.213], [2.921, 0.213, 18.039], [4.997, 9.773, 18.004], [4.171, 3.073, 14.578], [6.575, 6.456, 16.762], [6.307, 3.914, 15.505], [7.623, 1.386, 17.7], [9.312, -0.006, 14.11], [1.678, 5.502, 15.969], [2.825, 9.783, 14.247], [9.509, 9.191, 15.958]]}, "notes_on_the_results": {"known_limit": "Where our DFT code holds a lanthanide's 4f shell in the core, it uses pslibrary's PAW files with an added f projector. That projector was set by agreement with VASP, so a repeat in VASP isn't wholly independent. "}, "run_times": ["melt and quench of 2 cells with the learned potential PET-MAD, 64 runs (165 atoms): 2,135 to 6,013 s each on 4 vCPUs (AMD EPYC, Intel Xeon).", "r²SCAN relaxation in our DFT code, 128 runs (165 atoms): 300 to 4,334 s each on 16 vCPUs (AMD EPYC, Intel Xeon).", "HSE06 single point in our DFT code, 4 runs (165 atoms): 596 to 1,143 s each on 16 vCPUs (AMD EPYC, Intel Xeon)."]}